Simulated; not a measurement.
{"formula": "C2HO2Cl3", "space_group": "P2_1/c", "property": "electric field gradients and quadrupole couplings", "method": {"name": "r²SCAN+rVV10", "program": "dft", "known_error": "In our tests on 74 crystals, 83 quadrupole couplings of various elements lay typically 10% from the measured ones, and within 25% four times in five, though small ones can be far off."}, "notes": ["The gradients are for atoms at rest. Vzz is the tensor's principal value of largest size. A coupling is the size of eQVzz/h, for the isotope's tabulated quadrupole moment Q (Stone, IAEA, INDC(NDS)-0833, 2021). A site's number counts its element's sites in the structure's order.", "Our tests had no ²H. Where water or a CH₃, NH₃ or NH₄ group turns, a measured coupling is an average, and can be far smaller.", "The remaining notes are on the crystal's structure and ground state.", "In a crystal of molecules, the gap in r²SCAN+rVV10 was typically 35 to 45% narrower than by G₀W₀ in our tests."], "structure": {"cell": {"a": 6.053, "b": 9.479, "c": 10.905, "beta": 119.02}, "sites": [["C", "4e", 0.0559, 0.1364, 0.3963], ["C", "4e", 0.1012, 0.2411, 0.8174], ["H", "4e", 0.2204, 0.0263, 0.562], ["O", "4e", 0.1547, 0.587, 0.1458], ["O", "4e", 0.2603, 0.0999, 0.5084], ["Cl", "4e", 0.1532, 0.0887, 0.924], ["Cl", "4e", 0.1669, 0.7156, 0.848], ["Cl", "4e", 0.3694, 0.2224, 0.2983]], "relaxed_in": "r²SCAN+rVV10", "starting_structure": "a measured one from the Crystallography Open Database"}, "values": {"sites": {"C1": {"Vzz_1e21_V_per_m2": 3.41, "asymmetry": 0.51}, "C2": {"Vzz_1e21_V_per_m2": -2.54, "asymmetry": 0.11}, "H": {"Vzz_1e21_V_per_m2": 2.33, "asymmetry": 0.15, "isotope": "2H", "quadrupole_coupling_size_MHz": 0.161, "highest_NQR_line_MHz": 0.127}, "O1": {"Vzz_1e21_V_per_m2": -13.4, "asymmetry": 0.27, "isotope": "17O", "quadrupole_coupling_size_MHz": 8.27, "highest_NQR_line_MHz": 2.45}, "O2": {"Vzz_1e21_V_per_m2": 12.8, "asymmetry": 0.14, "isotope": "17O", "quadrupole_coupling_size_MHz": 7.93, "highest_NQR_line_MHz": 2.37}, "Cl1": {"Vzz_1e21_V_per_m2": 40.0, "asymmetry": 0.03, "Vzz_axis": "towards a neighbouring C", "isotope": "35Cl", "quadrupole_coupling_size_MHz": 79.1, "highest_NQR_line_MHz": 39.5}, "Cl2": {"Vzz_1e21_V_per_m2": 40.3, "asymmetry": 0.02, "Vzz_axis": "towards a neighbouring C", "isotope": "35Cl", "quadrupole_coupling_size_MHz": 79.6, "highest_NQR_line_MHz": 39.8}, "Cl3": {"Vzz_1e21_V_per_m2": 40.3, "asymmetry": 0.04, "Vzz_axis": "towards a neighbouring C", "isotope": "35Cl", "quadrupole_coupling_size_MHz": 79.5, "highest_NQR_line_MHz": 39.8}}}, "ground_state": {"method": "r²SCAN+rVV10", "program": "dft", "energy_above_hull_meV_per_atom": 101, "magnetic_order": "none"}, "notes_on_the_results": {"notes": ["By Löwdin's projections, Cl1's p orbital along the axis of Vzz holds 1.22 electrons, and the two across it 1.94 each on average; Cl2's p orbital along the axis of Vzz holds 1.21 electrons, and the two across it 1.94 each on average; Cl3's p orbital along the axis of Vzz holds 1.21 electrons, and the two across it 1.94 each on average. These counts move charge from anions to cations, so they compare only between sites with like neighbours, and to about 0.03 electron. In our tests such counts followed large changes of a gradient, but not always those of about 10%."]}, "run_times": {"this_property": ["r²SCAN+rVV10 single point with electric field gradients (32 atoms, 72 k-points): 15 s on 16 vCPUs (Intel Xeon).", "r²SCAN+rVV10 single point (32 atoms, 72 k-points): 24 s on 16 vCPUs (Intel Xeon).", "Together these used 10 vCPU-minutes."]}}